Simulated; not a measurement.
{"formula": "Cu4InGa", "space_group": "F-43m", "property": "Bader charges", "method": {"name": "r²SCAN, with Bader's analysis of the density", "program": "our DFT code", "known_error": "In our tests on over 100 crystals, our DFT code's and VASP's mean charges of an element differed by 0.01 e in the median, and by about 0.3 e at most, in perchlorates, where our DFT code's match a calculation with all the electrons."}, "notes": ["A Bader charge is not an oxidation state: in a salt it's usually smaller, and in an alloy it also counts how the atoms share the space.", "Our own script averages the atoms' charges, and gives any maximum of the density on a bond between two like atoms of a non-metal or metalloid to those atoms.", "Electrons between the atoms, as in an electride, count as an atom's unless the density has a maximum there."], "structure": {"cell": {"a": 6.924}, "sites": [["Cu", "16e", 0.6248, 0.6248, 0.6248], ["In", "4a", 0, 0, 0], ["Ga", "4c", 0.25, 0.25, 0.25]], "relaxed_in": "r²SCAN", "starting_structure": "a calculated one from the Alexandria database"}, "values": {"mean_charges_e": {"Cu": -0.18, "In": 0.5, "Ga": 0.21}, "mean_basin_volumes_Å3": {"Cu": 12.6, "In": 17.0, "Ga": 15.5}}, "ground_state": {"method": "r²SCAN", "program": "our DFT code", "energy_above_hull_meV_per_atom": 87, "magnetic_order": "none"}, "run_times": {"this_property": ["Our DFT code, r²SCAN single point with Bader charges (6 atoms, 10×10×10 k-mesh): 14 s on 4 vCPUs (AMD EPYC)."]}}